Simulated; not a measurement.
{"formula": "TlZn(SO4)Cl", "space_group": "P2_1/c", "property": "Bader charges", "method": {"name": "r²SCAN, with Bader's analysis of the density", "program": "our DFT code", "known_error": "In our tests on over 100 crystals, our DFT code's and VASP's mean charges of an element differed by 0.01 e in the median, and by about 0.3 e at most, in perchlorates, where our DFT code's match a calculation with all the electrons."}, "notes": ["A Bader charge is not an oxidation state: in a salt it's usually smaller, and in an alloy it also counts how the atoms share the space.", "Our own script averages the atoms' charges, and gives any maximum of the density on a bond between two like atoms of a non-metal or metalloid to those atoms.", "The values leave out spin–orbit coupling.", "The remaining notes are on the crystal's structure and ground state.", "The gap in r²SCAN is typically 20 to 30% too narrow, by our tests.", "With spin–orbit coupling a gap in r²SCAN is usually too narrow, so it needn't be nearer the real one than the gap without."], "structure": {"cell": {"a": 7.223, "b": 9.594, "c": 8.113, "beta": 94.11}, "sites": [["Tl", "4e", 0.1299, 0.0888, 0.291], ["Zn", "4e", 0.4053, 0.6997, 0.4623], ["S", "4e", 0.3884, 0.0624, 0.7282], ["Cl", "4e", 0.1231, 0.682, 0.5441], ["O", "4e", 0.2054, 0.0692, 0.6416], ["O", "4e", 0.385, 0.1431, 0.886], ["O", "4e", 0.4465, 0.5838, 0.2665], ["O", "4e", 0.4648, 0.6189, 0.8729]], "relaxed_in": "r²SCAN", "starting_structure": "a measured one from the Crystallography Open Database"}, "values": {"mean_charges_e": {"Tl": 0.85, "Zn": 1.36, "S": 4.08, "Cl": -0.65, "O": -1.41}, "mean_basin_volumes_Å3": {"Tl": 30.7, "Zn": 11.1, "S": 3.5, "Cl": 31.7, "O": 15.8}}, "ground_state": {"method": "r²SCAN", "program": "our DFT code", "energy_above_hull_meV_per_atom": 0, "magnetic_order": "none"}, "run_times": {"this_property": ["Our DFT code, r²SCAN single point with Bader charges (32 atoms, 72 k-points): 27 s on 16 vCPUs (AMD EPYC)."]}}